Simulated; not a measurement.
{"material": "amorphous Al₅₉Hf₂₆Si₁₅ oxynitride with 32% N", "nominal_atomic_percent": {"Al": 23.89, "Hf": 10.53, "N": 19.04, "O": 40.47, "Si": 6.07}, "how_its_cells_were_made": "The learned potential PET-MAD-S 1.6 cooled 6 melts of about 100 atoms (starting temperature 3900 to 4500 K) at 86 to 99 K/ps, with its pressure corrected to DFT's, to 45% of their starting temperature, and then to 300 K in a few ps. VASP, in r²SCAN+rVV10 without spin, then relaxed each glass's atoms and volume at 0 K. Springs kept the hot anions from pairing. So fast a quench leaves more disorder than a real glass has, and the composition may really crystallise or unmix.", "cells": 6, "density": {"method": "The volume that VASP's r²SCAN+rVV10 gave after the learned potential's quench.", "known_error": "It was 4% from the measured density (root mean square) in 45 oxide glasses and dense films.", "g_per_cm3": 5.17}, "thermal_conductivity": {"method": "Calculated by the harmonic theory of Allen and Feldman, in r²SCAN+rVV10 without spin, by our plane-wave PAW DFT code. That relaxed each cell's atoms again at its volume, to 0.003 eV/Å, and found its force constants by perturbation theory, at 500 eV and Γ. They were interpolated to 4×4×4 wavevectors, with the long-ranged forces of the Born charges. A mode's diffusivity sums its couplings to the others by the heat flux, and we gave that sum's delta function a Gaussian's standard deviation of 1.5 meV, which is four spacings of the lower half of the modes. The modes have Bose–Einstein statistics, and the structure is frozen at every temperature. Anharmonicity, the long free paths of sound waves, any electrons' heat and a film's interfaces are left out.", "known_error": "It usually reads low, and it failed its check on films. For about 55 bulk oxide glasses at room temperature, it gave a median 0.8 of the measured value, and 0.65 to 1.1 for eight in ten. About a quarter of those were measured as diffusivities, which we multiplied by our own heat capacities. For 19 oxide and nitride films the median was 0.8 too, but that range was 0.5 to 1.6, and it predicted the changes between one laboratory's films no better than assuming none. In–Zn and In–Ga–Zn oxides read 0.45 to 0.75, and no oxide of Hf or Zr could be checked. Other temperatures are nearly unchecked, and the cold values can be much lower still, as Si₃N₄'s was at 100 K.", "numerical_tests": "In tests on three to fourteen oxide cells each, other k-points, a higher cutoff or HSE06 moved the value at 300 K by under 2%. Twice the atoms moved Al₂O₃'s by 2%, and SiO₂'s by −1 ± 8%. VASP's force constants, with our own sum, agreed within 3% in two cells.", "at_300_k_w_per_m_k": 0.945, "its_standard_error_over_the_cells": 0.03, "by_cell_at_300_k_w_per_m_k": {"1": 0.852, "2": 0.978, "3": 0.897, "4": 1.01, "5": 0.891, "6": 1.04}, "thermal_diffusivity_at_300_k_mm2_per_s": 0.401, "by_temperature_w_per_m_k": {"100 K": 0.367, "150 K": 0.569, "200 K": 0.731, "250 K": 0.854, "300 K": 0.945, "400 K": 1.07, "500 K": 1.14, "600 K": 1.18}}, "minimum_thermal_conductivity": {"method": "Cahill and Pohl's formula, for comparison, with the speeds of sound from Voigt's averages of VASP's r²SCAN+rVV10 elastic constants. For those a learned potential proposed how the ions follow a strain.", "known_error": "For about 75 oxides and nitrides, the value at 300 K was a median 1.0 times the measured one, and 0.7 to 1.6 for eight in ten. Such cells' Young's moduli average about a fifth under the measured ones, so the speeds are probably a tenth low.", "longitudinal_and_transverse_speeds_km_per_s": [6.38, 3.5], "at_300_k_w_per_m_k": 1.2, "at_high_temperature_w_per_m_k": 1.5}, "thermodynamics": {"method": "Our harmonic sums over the same r²SCAN+rVV10 modes of our DFT code, at constant volume.", "known_error": "They weren't checked against measurements. They leave out anharmonicity, expansion, the glass transition and the configurational entropy.", "heat_capacity_j_per_g_k": {"100 K": 0.149, "150 K": 0.246, "200 K": 0.331, "250 K": 0.401, "300 K": 0.456, "400 K": 0.533, "500 K": 0.58, "600 K": 0.609}, "vibrational_entropy_at_300_k_j_per_k_and_mole_of_atoms": 14.8, "zero_point_energy_mev_per_atom": 87.8}, "vibrations": {"method": "Our sums over the same harmonic r²SCAN+rVV10 modes and Allen–Feldman diffusivities of our DFT code, with the cells pooled. A participation ratio is 1 where all atoms share a mode's energy equally.", "known_error": "They weren't checked against measurements. In four cells of various glasses, VASP's wavenumbers agreed within about 5 cm⁻¹ (root mean square). So small a cell describes the lowest band poorly, and overstates a localised mode's participation ratio.", "columns": ["per cent of the modes", "their mean diffusivity in mm²/s", "per cent of the conductivity at 300 K", "their mean participation ratio at Γ", "per cent of the infrared intensity at Γ, by the Born charges of every cell"], "by_wavenumber_per_cm": {"0 to 100": [4.7, 0.686, 12.2, 0.13, 0.4], "100 to 200": [12.5, 0.412, 18.5, 0.27, 2.8], "200 to 300": [13.4, 0.451, 20.2, 0.44, 5.4], "300 to 400": [13.5, 0.433, 17.7, 0.44, 8.8], "400 to 500": [12.6, 0.376, 12.3, 0.41, 13.3], "500 to 600": [11.9, 0.328, 8.6, 0.37, 16.7], "600 to 700": [9.8, 0.282, 5.0, 0.32, 17.2], "700 to 800": [8.2, 0.25, 2.9, 0.24, 14.3], "800 to 900": [6.9, 0.22, 1.7, 0.18, 10.4], "900 to 1000": [4.1, 0.182, 0.6, 0.1, 6.3], "1000 to 1100": [2.1, 0.106, 0.1, 0.04, 3.5], "1100 to 1200": [0.3, 0.059, 0.0, 0.02, 0.6], "1200 to 1300": [0.1, 0.011, 0.0, 0.02, 0.1]}}, "dielectric_response": {"method": "Perturbation theory in r²SCAN+rVV10 by our DFT code, on a shifted 2×2×2 mesh, with the ions' part from the harmonic modes at Γ. One soft mode can dominate that part in a cell, so these are medians over every cell.", "known_error": "These weren't themselves checked against measurements. In 356 oxide cells both constants were a median 2% above those of a method in VASP, whose static constant erred by about 25% against measured oxides. That one was 1.6 to 1.8 times too high for five of nine films with much La or Zr, and only 0.4 to 0.6 of the four highest measured constants, those of Nb₂O₅, SrTa₂O₆, LaLuO₃ and a bismuth borate.", "electronic_dielectric_constant": 3.81, "static_dielectric_constant": 11.9, "mean_born_charges_e": {"Al": 2.83, "Hf": 4.44, "N": -2.53, "O": -2.12, "Si": 3.26}}, "run_times": ["r²SCAN+rVV10 relaxation, perturbation theory with a field and Allen–Feldman sums in our DFT code, 6 runs (99 to 101 atoms): 349 to 594 s each on 16 vCPUs (AMD EPYC)."]}